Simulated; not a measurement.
{"reaction": "HfFCl3 → HfFCl2 + Cl", "what": "Loss of Cl from trichlorofluorohafnium as a radical, in the gas", "about": "Each species is calculated as one uncharged molecule in vacuum, in its lowest form found, whatever its form in a real solid, liquid or vapour. Molecules are chosen to fill series, and some have never been made.", "series": ["Loss of Cl from MFCl3 as a radical, in the gas", "Loss of X from HfFX3 as a radical, in the gas", "Loss of Cl from HfCl3Z as a radical, in the gas", "Loss of Cl from HfClₙF₄₋ₙ as a radical, in the gas"], "method": {"program": "The DFT code, in Gaussian basis sets, with all electrons and scalar relativity (X2C).", "structures": "Shapes, conformers and spins were searched with the learned potential OrbMol-v2. The lowest few of each spin were then relaxed in PBE0-D3(BJ), which also gave the harmonic vibrations. That used x2c-TZVPPall on C and H, and the energies' basis on other atoms.", "energies": "Single points on those structures, each with a search for lower electronic states, in x2c-TZVPPall (quadruple zeta from K on) with added diffuse functions, and with no counterpoise correction. Open shells are unrestricted, and so is a singlet where that lowers it. Each species has the spin that is lowest in ωB97M-V, which is the main method. ωB97M(2) is a double hybrid. Its second-order term can fail badly for a partly filled d shell, above all in the first row.", "CCSD(T)": "On restricted Hartree–Fock orbitals, in x2c-TZVPPall, plus MP2's change on going to x2c-QZVPPall with added diffuse functions. Hf to Hg instead have cc-pwCVTZ-PP and cc-pwCVQZ-PP, with core potentials. The valence is correlated, with any shells just under it, and the rest is frozen. It isn't extrapolated to a complete basis.", "thermal_terms": "An ideal gas at 1 bar, of rigid rotors with PBE0-D3(BJ)'s unscaled harmonic vibrations. The entropy of modes under about 100 cm⁻¹ is damped by Grimme's formula. Only one conformer counts, so entropies and free energies of floppy molecules are rough. All the methods share these terms, and the spin–orbit shift.", "charges_and_bond_orders": "Intrinsic charges and spin populations come from the DFT code's own form of intrinsic atomic orbitals, and bond orders are Wiberg–Mayer indices in similar orbitals.", "spin_orbit_coupling": "Its shift is that of self-consistent two-component PBE0, in a triple-zeta basis with spin–orbit core potentials on heavy atoms. A light degenerate radical has its first-order lowering instead, and a free F, Cl or Br atom has its hydride's shift plus that lowering (an atom's from the DFT code's built-in PBE atom)."}, "check_against_measurements": "This reaction counts as unchecked, as the check had too few cases like it. On 30 measured transition metals' bond enthalpies (nearly all to F, Cl or methyl, and none of them to Zr or Hf), ωB97M-V is off by a mean of 18 kJ/mol (4.8%), and passes the marks that were set beforehand.", "check_of_the_search": "Of 139 random reactions that were searched again, with 2.5 times the effort and other random starts, 0 of 263 species and 2 of 32 saddles came out over 4 kJ/mol lower. The largest fall in a barrier was 41 kJ/mol (13%). The reaction enthalpies moved by a mean of 0.1 kJ/mol (0.04%). That leaves out 1 whose repeat hadn't ended.", "products_less_reactants": {"enthalpy_at_298_K_kJ_per_mol": {"ωB97M-V": 506.3, "PBE0-D3(BJ)": 500.6, "r²SCAN-D4": 507.1, "ωB97M(2)": 503.9, "CCSD(T)": 503.8}, "agreement": "The 5 values agree on its sign. They span 6 kJ/mol, or 1% of ωB97M-V's.", "its_parts_kJ_per_mol": {"ωB97M-V electronic energy": 512.5, "spin–orbit shift": -4.0, "PBE0-D3(BJ) zero-point energy": -4.4, "heating to 298 K": 2.2}, "PBE0-D3(BJ)_entropy_at_298_K_J_per_mol_K": 142, "ωB97M-V_Gibbs_energy_at_1_bar_kJ_per_mol": {"298 K": 464, "500 K": 435, "700 K": 407}, "D3(BJ)_dispersion's_part_of_PBE0's_value_kJ_per_mol": 6.2}, "the_broken_bond_in_PBE0-D3(BJ)": {"ligand": "Cl", "distances_Å": {"Hf–Cl": 2.309}, "bond_order": 1.06, "relaxed_force_constant_N_per_m": 261, "ligand's_intrinsic_charge_e": -0.33, "ligand's_Bader_charge_e": -0.62, "electronic_energy_to_part_the_unrelaxed_fragments_kJ_per_mol": 531, "their_relaxation_afterwards_kJ_per_mol": {"the rest": -26, "the ligand": 0}}, "ceilings_on_the_rate": {"method": "A rough ceiling, as no path was searched: the equilibrium constant, times the rate at which the two products would rejoin if every collision of hard spheres 5 Å across did so, and at most kT/h. A barrier to rejoining, a change of spin or the need to line up makes the real rate lower, perhaps by powers of ten. It's the forward rate alone, in the high-pressure limit, so a small molecule at a reactor's pressure can be far slower, and a surface far faster. The rates aren't checked against measurements, and an error of 10 kJ/mol changes one 8-fold at 300 °C. The methods share their entropies, whose error can be tenfold too, and isn't in the spread.", "200 °C": {"log10_of_the_rate_per_s": {"ωB97M-V": -38.7, "PBE0-D3(BJ)": -38.0, "r²SCAN-D4": -38.7, "ωB97M(2)": -38.4, "CCSD(T)": -38.4}, "spread_across_methods_in_powers_of_ten": 0.7, "in_ωB97M-V": {"set_by": "the products' parting", "ΔH_kJ_per_mol": 506, "log10_of_the_prefactor_of_exp(−ΔH/RT)_per_s": 17.2}}, "300 °C": {"log10_of_the_rate_per_s": {"ωB97M-V": -29.0, "PBE0-D3(BJ)": -28.4, "r²SCAN-D4": -29.0, "ωB97M(2)": -28.7, "CCSD(T)": -28.7}, "spread_across_methods_in_powers_of_ten": 0.6, "in_ωB97M-V": {"set_by": "the products' parting", "ΔH_kJ_per_mol": 506, "log10_of_the_prefactor_of_exp(−ΔH/RT)_per_s": 17.2}}, "400 °C": {"log10_of_the_rate_per_s": {"ωB97M-V": -22.1, "PBE0-D3(BJ)": -21.7, "r²SCAN-D4": -22.2, "ωB97M(2)": -21.9, "CCSD(T)": -21.9}, "spread_across_methods_in_powers_of_ten": 0.5, "in_ωB97M-V": {"set_by": "the products' parting", "ΔH_kJ_per_mol": 506, "log10_of_the_prefactor_of_exp(−ΔH/RT)_per_s": 17.1}}}, "species": [{"species": "HfFCl3", "name": "trichlorofluorohafnium", "formula": "Cl3FHf", "spin": "singlet", "starts_relaxed": {"by the learned potential": 16, "by DFT, until clearly higher": 3}, "in_PBE0-D3(BJ)": {"bonds_to_the_centre": [{"ligand": "F", "count": 1, "distances_Å": {"Hf–F": 1.871}, "bond_order": 0.89, "relaxed_force_constant_N_per_m": 451, "ligand's_intrinsic_charge_e": -0.45}, {"ligand": "Cl", "count": 3, "distances_Å": {"Hf–Cl": 2.309}, "bond_order": 1.06, "relaxed_force_constant_N_per_m": 261, "ligand's_intrinsic_charge_e": -0.33}], "angles_degrees": {"Cl–Hf–Cl": [110], "Cl–Hf–F": [109]}, "centre's_charge_e": {"intrinsic": 1.43, "Bader": 2.53}, "dipole_moment_D": 0.13, "highest_filled_level_eV": -9.7, "orbital_gap_eV": 7.83, "zero_point_energy_kJ_per_mol": 14.7, "entropy_at_298_K_J_per_mol_K": 370, "strongest_harmonic_infrared_bands_[cm⁻¹,km/mol]": [[101, 7], [146, 10], [386, 12], [396, 182], [676, 108]], "atoms_Å": "Hf 0.000 0.000 0.000; F 1.362 -1.029 -0.767; Cl 0.727 2.183 0.188; Cl -0.492 -0.853 2.088; Cl -1.865 -0.097 -1.358"}}, {"species": "HfFCl2", "name": "dichlorofluorohafnium", "formula": "Cl2FHf", "spin": "doublet", "⟨S²⟩_in_ωB97M-V": 0.751, "starts_relaxed": {"by the learned potential": 16, "by DFT, until clearly higher": 5}, "in_PBE0-D3(BJ)": {"bonds_to_the_centre": [{"ligand": "F", "count": 1, "distances_Å": {"Hf–F": 1.877}, "bond_order": 0.89, "relaxed_force_constant_N_per_m": 436, "ligand's_intrinsic_charge_e": -0.47}, {"ligand": "Cl", "count": 2, "distances_Å": {"Hf–Cl": 2.315}, "bond_order": 1.04, "relaxed_force_constant_N_per_m": 248, "ligand's_intrinsic_charge_e": -0.36}], "angles_degrees": {"Cl–Hf–Cl": [123], "Cl–Hf–F": [119]}, "centre's_charge_e": {"intrinsic": 1.19, "Bader": 2.03}, "centre's_intrinsic_spin_population": 1.04, "dipole_moment_D": 0.01, "highest_filled_level_eV": -6.13, "orbital_gap_eV": 3.58, "zero_point_energy_kJ_per_mol": 10.2, "entropy_at_298_K_J_per_mol_K": 347, "strongest_harmonic_infrared_bands_[cm⁻¹,km/mol]": [[134, 3], [375, 17], [392, 96], [667, 110]], "atoms_Å": "Hf 0.000 0.000 0.000; F -0.448 -0.086 -1.820; Cl 1.685 1.446 0.659; Cl -1.157 -1.342 1.490"}}, {"species": "Cl", "name": "chlorine atom", "formula": "Cl", "smiles": "[Cl]", "spin": "doublet", "⟨S²⟩_in_ωB97M-V": 0.752}], "run_times": ["search over shapes, conformers and spins, with the learned potential OrbMol-v2, 2 runs (4 to 5 atoms): 14 to 18 s each on 4 vCPUs (AMD EPYC).", "PBE0-D3(BJ) relaxations and vibrations, in the DFT code, 3 runs (1 to 5 atoms): 5 to 885 s each on 4 vCPUs (AMD EPYC, Intel Xeon).", "single points in four functionals, with PBE0's charges and bond orders, in the DFT code, 3 runs (1 to 5 atoms): 7 to 150 s each on 4 vCPUs (AMD EPYC, Intel Xeon).", "PBE0 single points without and with spin–orbit coupling, in the DFT code, 3 runs (2 to 5 atoms): 3 to 38 s each on 4 vCPUs (AMD EPYC).", "CCSD(T) in a triple-zeta basis, and MP2 in a quadruple-zeta one, in the DFT code (5 atoms): 29 s on 16 vCPUs (AMD EPYC).", "CCSD(T) in a triple-zeta basis, and MP2 in a quadruple-zeta one, in the DFT code (4 atoms): 110 s on 8 vCPUs (AMD EPYC).", "CCSD(T) in a triple-zeta basis, and MP2 in a quadruple-zeta one, in the DFT code (1 atoms): 4 s on 4 vCPUs (AMD EPYC).", "PBE0-D3(BJ) single points of the two unrelaxed fragments, in the DFT code (4 atoms): 19 s on 4 vCPUs (AMD EPYC)."]}